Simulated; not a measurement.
{"formula": "Zr(HPO4)2·H2O", "space_group": "P2_1/c", "property": "point defect", "of": {"defect": "interstitial O"}, "method": {"name": "r²SCAN+rVV10 supercell at one k-point, searched from several starting structures in PBEsol, corrected for its size, and set against HSE06's band edges", "program": "VASP 6.6.1, with our DFT code for the band edges and the permittivity, and pydefect 0.10.1 for the correction"}, "notes": ["Charges from +2 to −2 were calculated, in a supercell of 128 atoms whose images lie 10.3 Å apart. There, at one mean-value k-point, away from Γ, VASP relaxed 16 defect structures with PBEsol, and then, with r²SCAN+rVV10, the best at each charge that the defect held. A relaxation stops, often at its first step in the second functional, once it is predicted to gain under 4 meV more in the first or 8 meV in the second, and that gain is counted. One that runs out of steps may have up to 50 meV left. The size correction (after Kumagai and Oba) uses a static permittivity of 5.5 to 8.4 by axis.", "Each charge's spin was chosen at a k-point that splits degenerate levels, and in PBEsol unless another came close there, so a higher one may be the true one. Only its likeliest places were calculated, so a lower one may have been missed. Only the nearest neighbours are listed, so longer bonds may be left out.", "The remaining notes are on the crystal's structure and ground state.", "The gap in r²SCAN+rVV10 is typically 20 to 30% too narrow, by our tests."], "caution": "Some of these results are doubtful; see the notes after them.", "values": {"stable_charges": null, "transition_levels": null, "formation_energy_with_fermi_level_at_valence_band_top_eV": null, "formation_energy_with_fermi_level_in_mid_gap_eV": null}, "structure": {"cell": {"a": 8.9, "b": 5.168, "c": 16.02, "beta": 111.43}, "sites": [["Zr", "4e", 0.24, 0.2455, 0.487], ["H", "4e", 0.1635, 0.0747, 0.2412], ["H", "4e", 0.2012, 0.6153, 0.2521], ["H", "4e", 0.3114, 0.7207, 0.831], ["H", "4e", 0.4251, 0.7374, 0.7307], ["P", "4e", -0.0044, 0.7452, 0.3827], ["P", "4e", 0.4718, 0.7393, 0.6067], ["O", "4e", 0.0504, 0.0251, 0.4017], ["O", "4e", 0.1025, 0.238, 0.2211], ["O", "4e", 0.1149, 0.1637, 0.0686], ["O", "4e", 0.1405, 0.5631, 0.406], ["O", "4e", 0.2642, 0.7258, 0.766], ["O", "4e", 0.3274, 0.5835, 0.0625], ["O", "4e", 0.3785, 0.1633, 0.4091], ["O", "4e", 0.4324, 0.038, 0.0723], ["O", "4e", 0.482, 0.2466, 0.7896]], "relaxed_in": "r²SCAN+rVV10", "starting_structure": "a calculated one from the Materials Project"}, "ground_state": {"method": "r²SCAN+rVV10", "program": "our DFT code", "energy_above_hull_meV_per_atom": 0, "magnetic_order": "none"}, "notes_on_the_results": {"notes": ["The perfect crystal gains by a distortion that a defect or a carrier set off in another calculation, so it is probably unstable at 0 K, and these numbers are for the undistorted form.", "The band edges are HSE06's, by our DFT code, 6.8 eV apart. Aligned by the mean electrostatic potential, HSE06's valence-band top lies 0.84 eV below r²SCAN+rVV10's, and its conduction-band bottom 0.43 eV above r²SCAN+rVV10's, whose gap is 5.56 eV with the supercell's settings. Unless it is said below, a deep level stays put while those edges move, so its depth changes by that edge's shift.", "The defect's levels aren't settled, since at a charge of −1 and −2 a run didn't finish or didn't settle, and at a charge of +2 the whole cell rearranged. Started from the same rearrangement, the perfect supercell gains nothing that matters in PBEsol, so the rearrangement is the defect's own, and reaches too far for this cell.", "The study goes on without counting those runs of the defect, so none of the numbers below is settled. That leaves no calculated state at a charge of +2, though one there may be stable. It may lie far lower, so any formation energy below may be far too high, and any charge beyond those that were calculated is a guess. As the Fermi level rises through the gap, the defect's charge goes from +1 to 0, then −2. (+1/0) lies 1.43 eV above the valence-band top and 5.41 eV below the conduction-band bottom. (0/−2) lies 2.88 eV above the valence-band top and 3.95 eV below the conduction-band bottom. It takes more than one electron at once (negative U), and there the charge −1 lies 0.74 eV higher.", "At a charge of −2, it has 1 P at 1.59 Å and 2 Zr at 2.29 to 2.37 Å, and one H atom has moved 1.3 Å towards it. At a charge of 0, it has 1 O at 1.49 Å. At a charge of +1, with one unpaired electron and 88% of the atoms' spin on two O, it has 1 O at 1.36 Å.", "Formation energy, not settled: 2.04 eV with the Fermi level in mid-gap (1.68 eV at the valence-band top and −4.80 eV at the conduction-band bottom), under the conditions of growth that favour the defect most, with a chemical potential, counted from the element at 0 K, of −1.10 eV for O, in equilibrium with O₂ gas at 1000 K and 1 bar. Under the conditions that favour it least, it costs 0.80 eV more. Where the energy is below zero, the defect would form until it had moved the Fermi level.", "At a charge of +1 the defect can capture an electron from the conduction-band bottom, which frees 5.41 eV. Its luminescence isn't settled, since its levels aren't, so these numbers are only for information. The atoms then move, by 3.2 amu^½ Å in mass-weighted distance, and give 1.79 eV to phonons, so the emission peaks at 3.62 eV. Of that relaxation, 0.39 eV is the correction for the cell's size, mostly for the ions' polarisation beyond it. The motion and its forces are only those within the cell. By the forces that set off that motion, the phonons' mean energy is 92 meV, and so the Huang–Rhys factor is 19. That makes the band 0.96 eV wide at half its height in the cold, and 0.98 eV at 300 K. The two states' parabolas cross 1.8 eV up, which is the classical barrier to capture without light. Any error in HSE06's gap passes into these energies.", "At a charge of +2, −1 and −2 at least one starting structure didn't settle, or rearranged the whole cell, and is left out.", "These further numbers aren't settled. A state at a charge of +2 isn't counted, since the whole cell rearranged. If it is counted, then by r²SCAN+rVV10's own states, at +2, +1, 0, −1 and −2, (+2/+1) lies 0.73 eV above the valence-band top.", "The remaining notes are on the crystal's structure and ground state.", "Learned potentials relaxed some other structures of this formula and put them higher, and DFT didn't calculate them, so one may still be lower."], "on_the_method": {"known_error": "This sort of defect wasn't checked systematically, but donors' levels deeper than 0.1 eV were 0.4 eV from measured ones on average, and anion vacancies' 0.6 eV; formation energies were 0.5 eV off for Schottky and Frenkel pairs, nearly all in halides, and a like calculation of neutral oxygen vacancies was 0.8 eV off."}}, "run_times": {"this_property": ["Our DFT code, r²SCAN single point, 2 runs (64 atoms): 8 s (18 k-points) and 14 s (60 k-points) on 16 vCPUs (AMD EPYC).", "Our DFT code, r²SCAN single point with band energies, 3 runs (64 atoms): from 18 s (32 k-points, bands at 4 k-points) to 28 s (18 k-points, bands at 43 k-points) on 16 vCPUs, summing to 67 s.", "Our DFT code, HSE06 single point with band energies (64 atoms, 8 k-points, bands at 1 k-point): 7.8 min on 16 vCPUs (Intel Xeon).", "Our DFT code, r²SCAN DFPT Γ-point phonons, permittivity and Born charges with their ground state (64 atoms, 18 k-points, further k-points of its own for the field's response): 2.4 min on 16 vCPUs (AMD EPYC).", "pydefect, finite-size charge corrections, 13 runs: 2 to 3 s each on 4 vCPUs (AMD EPYC), summing to 35 s.", "Its runs, timed or not, include those on the perfect crystal, and any on an element, but not those behind its hull of competing phases."]}}